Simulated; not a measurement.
{"formula": "YScO2S", "space_group": "P2_1/m", "property": "band gap", "method": {"name": "HSE06, without phonons or spin–orbit coupling, but for the values that name the coupling", "program": "dft", "known_error": "In our tests on 150 semiconductors to which it gave 1 to 4 eV, HSE06 missed the measured gap by 0.3 eV on average, and was up to about 1 eV too narrow in ionic ones."}, "notes": ["HSE06's band edges were sought on its k-mesh, at points where the ground state's bands lie at or near their edges, and where its own levels pointed to a narrower gap. So a place that symmetry doesn't fix is usually taken from those bands, and is only rough.", "Coordinates of k are in the reciprocal axes of the conventional cell."], "structure": {"cell": {"a": 6.339, "b": 3.925, "c": 7.295, "beta": 113.56}, "sites": [["Y", "2e", 0.1925, 0.25, 0.4417], ["Sc", "2e", 0.1609, 0.25, 0.9396], ["O", "2e", 0.9591, 0.25, 0.0985], ["O", "2e", 0.9935, 0.25, 0.6365], ["S", "2e", 0.5216, 0.25, 0.268]], "relaxed_in": "r²SCAN", "starting_structure": "a calculated one from the Alexandria database"}, "values": {"band_gap_eV": 3.98, "gap_type": "indirect", "valence_top_at": "Γ", "conduction_bottom_at": "near k = (0.5, 0.45, −0.5)", "least_direct_gap_eV": 4.54, "least_direct_gap_at": "near k = (0.33, 0, 0)", "band_gap_with_spin_orbit_eV": 3.98}, "ground_state": {"method": "r²SCAN", "program": "dft", "energy_above_hull_meV_per_atom": 51, "band_gap_eV": 3.29, "magnetic_order": "none"}, "notes_on_the_results": {"notes": ["Spin–orbit coupling doesn't change the gap in r²SCAN on this structure, and so is taken not to change HSE06's."]}, "run_times": {"this_property": ["HSE06 single point with band energies (10 atoms, 45 k-points, bands at 8 k-points): 12 s on 16 vCPUs (AMD EPYC).", "r²SCAN+SOC single point with band energies (10 atoms, 54 k-points, with a search for the band edges over many further k-points): 14 s on 16 vCPUs (AMD EPYC).", "Together these used 6.9 vCPU-minutes.", "Of these, the runs added for a study of the band edges with spin–orbit coupling (methods run: r²SCAN+SOC) used 3.7 vCPU-minutes.", "A calculation may also rest on runs that weren't added for it."]}}